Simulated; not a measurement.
{"formula": "Ba2YWO6", "space_group": "P4_2/m", "property": "orbital make-up of the electronic states", "method": {"name": "r²SCAN+U (U = 3 eV on W), with Löwdin's projections of the states", "program": "our DFT code", "known_error": "In our tests on eleven compounds of Cr to Ni, VASP's U, which acts on other orbitals than our DFT code's, gave the d states 1 to 9 points more of the valence edge, in one made the lowest empty state another band's, and moved the d states' centre up by up to 0.4 eV and the anion's p down by up to 0.6 in the five where those were compared, while another choice of orbitals often changes a share by 10 to 60% of itself."}, "notes": ["Our DFT code projects the states on free atoms' orbitals, made orthogonal by Löwdin's method, and our own script averages over energy, so counts and shares are approximate.", "A shell's centre is the mean energy of the middle 80% of its filled states, over all its element's atoms, and its marks are the means around their 10% and 90% points. Its count includes its share of the bonds, so a formally empty shell has one too.", "What a shell has below the lowest energy that is counted, as in the 2s bands of N, O and F, is left out, so its count can be short.", "Energies are from the valence-band top, and states are counted down to −12 eV, or −17 for Ba 5p. A shell may have gaps between its marks, so its centre is a mean and needn't be a level. Weight in a distant band can pull a mark far out, and the centre too.", "The U lowers the filled states of the shell that it acts on and raises the empty ones, so these figures depend on its size.", "The shares of the highest filled and the lowest empty state are means over any states that are degenerate with them. Those within 0.3 eV can differ, since a flatter band nearby can outweigh that state.", "The rest of the states lies in shells that aren't named, such as most elements' outer s, or in no orbital, as between the atoms. Most metals' empty p shells aren't projected on, so their neighbours' counts and shares take in part of that weight.", "The empty d shell of Ba is projected on for the shares, and not for the counts.", "The d shells of Ba and Y are wide enough to take in part of the neighbours' states, so their weight in the filled states can be too high.", "These states are calculated without spin–orbit coupling, which would split Ba 5p and W 5d.", "The remaining notes are on the crystal's structure and ground state.", "The crystal's structure is within 0.1 Å of space group I4/m.", "The gap in r²SCAN+U may be too narrow, but a U on Mo or W can also open a gap in a crystal that is really a metal.", "The magnetic orders were compared without spin–orbit coupling, which is strong on W, and can change which is lowest.", "r²SCAN+U can choose the wrong magnetic order, or give one to a crystal that really has none.", "A U can give moments to a compound with one d electron that really has none, as it does the metal SrVO₃, and VO₂, whose ions really pair.", "With a U, an order of the d orbitals can distort a crystal far more than it really does."], "caution": "The crystal's structure or ground state is in some doubt; see the notes after the results.", "values": {"filled_shells": {"Ba 5p": {"electrons_per_atom": 5.9, "centre_eV": -13.04, "lower_mark_eV": -13.3, "upper_mark_eV": -12.3}, "Y 4d": {"electrons_per_atom": 1.3, "centre_eV": -4.58, "lower_mark_eV": -6.4, "upper_mark_eV": -2.7}, "W 5d": {"electrons_per_atom": 3.2, "centre_eV": -5.31, "lower_mark_eV": -6.5, "upper_mark_eV": -0.6}, "O 2p": {"electrons_per_atom": 5.0, "centre_eV": -4.12, "lower_mark_eV": -6.1, "upper_mark_eV": -2.8}}, "shares_within_0.3_eV_of_the_valence_band_top_percent": {"W 5d": 51, "O 2p": 36, "Y 4d": 5, "Ba 5d": 5, "the rest": 3}, "shares_within_0.3_eV_of_the_conduction_band_bottom_percent": {"W 5d": 61, "Y 4d": 19, "O 2p": 10, "Ba 5d": 7, "the rest": 2}, "shares_of_the_highest_filled_state_percent": {"W 5d": 51, "O 2p": 39, "Ba 5d": 6, "the rest": 4}, "shares_of_the_lowest_empty_state_percent": {"W 5d": 66, "Y 4d": 19, "Ba 5d": 7, "O 2p": 5, "the rest": 2}, "other_spins_edge_below_the_valence_band_top_eV": 2.34, "other_spins_edge_above_the_conduction_band_bottom_eV": 0.43, "top_and_bottom_have_opposite_spins": false}, "structure": {"cell": {"a": 5.934, "c": 8.49}, "sites": [["Ba", "2e", 0, 0, 0.25], ["Ba", "2f", 0.5, 0.5, 0.25], ["Y", "2c", 0, 0.5, 0], ["W", "2d", 0, 0.5, 0.5], ["O", "4i", 0, 0.5, 0.2625], ["O", "4j", 0.2436, 0.2203, 0], ["O", "4j", 0.2885, 0.7533, 0]], "relaxed_in": "r²SCAN+U (U = 3 eV on W)", "starting_structure": "a calculated one from the Materials Project"}, "ground_state": {"method": "r²SCAN+U", "program": "our DFT code", "energy_above_hull_meV_per_atom": 0, "magnetic_order": "ferromagnetic", "kind_of_order_is_decided_in_this_method": false}, "notes_on_the_results": {"notes": ["The highest energy at which Ba 5p holds most of the states is −12.81 eV, and the next band begins 5.75 eV above that.", "The remaining notes are on the crystal's structure and ground state.", "The crystal's relaxation began in space group Pn-3 with 40 atoms in the primitive cell, and didn't keep that symmetry.", "The lowest calculated mixture of competing phases rests on the fitted energy of W, with which that metal's compounds are usually off by 0.1 eV for each of its atoms, and seldom by over 0.3. Alloys and other metal-rich compounds of W are left out in r²SCAN+U, and one of them might lower the mixture.", "The magnetic order is undecided, since the lowest states are too close to rank with confidence.", "The gap depends on the order: in r²SCAN+U and on the same k-points, another state, with opposed spins and no net moment, has a gap that is 0.21 eV wider.", "The electrons with a U may settle in several states, and this is the lowest that a search found in this cell."]}, "run_times": {"this_property": ["Our DFT code, r²SCAN+U single point with density of states, 2 runs (40 atoms, 4×4×4 k-mesh, 7×7×7 k-mesh for the density of states, spin-polarised): 3.3 to 5.1 min each on 16 vCPUs (AMD EPYC).", "Of these, the runs added for the analysis of the shells (methods run: r²SCAN+U) used 53 vCPU-minutes.", "Of these, the runs added for the analysis of the band edges (methods run: r²SCAN+U) used 81 vCPU-minutes.", "A calculation may also rest on runs that weren't added for it."]}}